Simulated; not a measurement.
{"formula": "MgHf2ZrIr4", "space_group": "R-3m", "property": "electric field gradients and quadrupole couplings", "method": {"name": "r²SCAN", "program": "dft", "known_error": "These runs use the DFT code's usual PAW data, as the ground state did."}, "notes": ["The gradients are for atoms at rest. Vzz is the tensor's principal value of largest size. A coupling is the size of eQVzz/h, for the isotope's tabulated quadrupole moment Q (Stone, IAEA, INDC(NDS)-0833, 2021). A site's number counts its element's sites in the structure's order.", "Spin–orbit coupling is left out, which can move the gradients at and beside Hf and Ir. In our tests it moved some heavy elements' by next to nothing, and Bi's in Bi₂Se₃ by over half.", "The gradients are those of the magnetic state, whose order, uneven filling of the orbitals or slight distortion can give a site a gradient or an asymmetry that the structure's symmetry forbids. Where it makes a site's atoms differ, the largest is given. An NQR line leaves out the hyperfine field of that order, which would split it.", "The remaining notes are on the crystal's structure and ground state.", "The magnetic orders were compared without spin–orbit coupling, which is strong on Ir, and can change which is lowest."], "caution": "Some of these results are doubtful; see the notes after them.", "values": {"sites": {"Mg": {"Vzz_1e21_V_per_m2": 0.19, "asymmetry": 0.0, "isotope": "25Mg", "quadrupole_coupling_size_MHz": 0.923, "highest_NQR_line_MHz": 0.277}, "Hf": {"Vzz_1e21_V_per_m2": 0.83, "asymmetry": 0.0, "isotope": "177Hf", "quadrupole_coupling_size_MHz": 67.4, "highest_NQR_line_MHz": 14.4}, "Zr": {"Vzz_1e21_V_per_m2": -0.67, "asymmetry": 0.0, "isotope": "91Zr", "quadrupole_coupling_size_MHz": 2.84, "highest_NQR_line_MHz": 0.851}, "Ir1": {"Vzz_1e21_V_per_m2": -2.26, "asymmetry": 0.0, "Vzz_axis": "along c (along its bonds to Hf and Mg)", "isotope": "191Ir", "quadrupole_coupling_size_MHz": 44.6, "highest_NQR_line_MHz": 22.3}, "Ir2": {"Vzz_1e21_V_per_m2": 5.31, "asymmetry": 0.0, "Vzz_axis": "along c (along its bonds to Hf and Zr)", "isotope": "191Ir", "quadrupole_coupling_size_MHz": 105, "highest_NQR_line_MHz": 52.4}}}, "structure": {"cell": {"a": 4.587, "c": 22.472}, "sites": [["Mg", "3a", 0, 0, 0], ["Hf", "6c", 0, 0, 0.2549], ["Zr", "3b", 0, 0, 0.5], ["Ir", "6c", 0, 0, 0.1277], ["Ir", "6c", 0, 0, 0.3779]], "relaxed_in": "r²SCAN", "starting_structure": "a calculated one from the Alexandria database"}, "ground_state": {"method": "r²SCAN", "program": "dft", "energy_above_hull_meV_per_atom": 81, "magnetic_order": "ferromagnetic"}, "notes_on_the_results": {"notes": ["By Löwdin's projections in the DFT code, Ir1's d orbitals hold 8.05 electrons, and dxy + dx²−y² − (dxz + dyz)/2 − dz² is −0.06, with z along the axis of Vzz; Ir2's d orbitals hold 8.14 electrons, and dxy + dx²−y² − (dxz + dyz)/2 − dz² is +0.07, with z along the axis of Vzz. These counts move charge from anions to cations, so they compare only between sites with like neighbours, and to about 0.03 electron. A positive imbalance makes Vzz more positive, but uneven p orbitals, which aren't counted, often outweigh it.", "The gradient at Ir1 and Ir2 is less sure than the known error says.", "At Mg, Hf and Zr, a coarser mesh of k-points may change the gradient by up to a quarter, or by 0.04 × 10²¹ V/m² where it is small.", "The remaining notes are on the crystal's structure and ground state.", "DFT often gives a metal weak moments that the real one lacks, so this one's may not be real."]}, "run_times": {"this_property": ["r²SCAN single point with electric field gradients (8 atoms, 2,916 k-points, spin-polarised): 65 s on 16 vCPUs (Intel Xeon).", "r²SCAN single point with electric field gradients on a coarser k-mesh as a check (8 atoms, 1,372 k-points, spin-polarised): 6.5 min on 4 vCPUs (Intel Xeon).", "r²SCAN single point (8 atoms, 864 k-points, spin-polarised): 27 s on 16 vCPUs (AMD EPYC).", "Together these used 51 vCPU-minutes."]}}